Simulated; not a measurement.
{"property": "how strain changes a hop's barrier", "host": "zinc-blende ZnSe", "formula": "ZnSe", "defect": "an interstitial Mo", "symbol": "Mo_i", "method": "Plane-wave PAW DFT, in a supercell of 256 sites with one k-point away from Γ, Gaussian smearing of 0.01 eV and no symmetry, at 0 K and without vibrations, dispersion or spin–orbit coupling. The starts are the lowest form and the highest saddle of the lowest path for long-range travel that a search with elastic bands had found in r²SCAN, without strain and with an older build. r²SCAN relaxed the atoms to 0.005 eV/Å without strain, and to 0.01 at each strain of the series. The saddle, to twice those forces, came from a minimum-mode search that tested its curvature and order once but not its ends, and was mostly followed by relaxations across that mode and our own Newton steps along it. HSE06 and PBEsol each moved the atoms again, without strain. Each method has its own lattice and elastic constants, and its cutoff's middle is 450 eV in r²SCAN, 390 eV in HSE06 and 390 eV in PBEsol. Each relaxed cell was searched for lower electronic states, with an open shell's net spin held. A strained one starts from the unstrained structure and magnetic order, so another form may come lower under strain. Dipoles come from the stress less the perfect supercell's, averaged over the defect's own symmetry. Charged formation energies have Kumagai and Oba's correction, with r²SCAN's static permittivity and its slope in the strain. Their dipoles take the band edge's own slope, in place of the program's estimated offset. A barrier is a plain difference of energies.", "known_error": "This kind missed its check against measurements. The main methods missed five measured migration volumes, all small, by 93% of their mean size on average. Only one was in a host with a gap, germanium, where r²SCAN has the right sign but over twice the size. No saddle's anisotropy was checked. A migration volume can depend on the supercell's size, mostly in oxides and Ge. In r²SCAN a larger supercell changed 13 of 77 migration volumes by over 10% and 0.5 Å³, with a median of 19% among those. Ten of them were among the 32 in oxides, and two among the five in Ge.", "definitions": "Strain and stress are positive in tension. The conventional cell's a lies along x and its b in the plane of x and y, and tensors are listed as xx, yy, zz, yz, xz and xy. The elastic dipole is minus the formation energy's slope in the strain, with the atoms' chemical potentials fixed. The relaxation volume is that energy's slope in the pressure, where 1 Å³ is 6.24 meV/GPa. It's the crystal's change of volume at a fixed number of sites. An atom's listed neighbours are only its nearest, and may leave out bonds that are over about a tenth longer. A charged defect's values depend on where its electrons go, and have the Fermi level tied to the valence band's top unless they name the conduction band. Where a strain splits either edge, dipoles and slopes take its mean. The barrier is the saddle's energy over the lowest form's, which needn't lie beside it, and leaves out the defect's formation. The migration dipole is the saddle's less the mean over the lowest form's orientations, and a positive migration volume means that pressure raises the barrier. Under biaxial strain the crystal is a film on the named plane with a free face, and under uniaxial stress a bar along the named direction with free sides, both by linear elasticity. Slopes are for the printed orientation under each equivalent plane or direction. The series takes at each sign the one that lowers the energy most, as if the defect could turn, and does so for the form and the saddle separately, so it gives the easiest copy of this hop, which needn't be enough for long-range travel. The barrier's slopes hold only while a strain splits the lowest form's orientations by less than kT.", "notes": ["This charge needn't be the stable one at a given Fermi level."], "host_crystal": {"space_group": "F-43m", "a_b_c_Å": {"r²SCAN": [5.667, 5.667, 5.667], "HSE06": [5.701, 5.701, 5.701], "PBEsol": [5.634, 5.634, 5.634]}, "volume_per_atom_Å3": {"r²SCAN": 22.74, "HSE06": 23.16, "PBEsol": 22.35}, "bulk_modulus_GPa": {"r²SCAN": 65, "HSE06": 62, "PBEsol": 65}, "elastic_constants_in_r²SCAN_GPa": {"C11": 90, "C12": 53, "C44": 41}, "band_gap_eV": {"r²SCAN": 1.88, "HSE06": 2.34, "PBEsol": 1.24}, "gap_under_pressure_meV_per_GPa": {"r²SCAN": 65.6, "HSE06": 72.1, "PBEsol": 60.9}}, "lowest_form": {"charge": 3, "net_spin_μB": 3, "structure_in_r²SCAN": {"point_group_within_0.04_Å": "-43m", "in_words": "One Mo lies between the sites, with 6 Se at 2.74 Å and 4 Zn at 2.79 Å. The host's other largest moves are Zn by 0.33 Å, Zn by 0.33 Å, Zn by 0.33 Å and Zn by 0.33 Å. The largest moments, in μB, are 2.32 on Mo.", "nearest_atoms_Å": ["Mo 0.00 0.00 0.00", "Se 0.00 0.00 2.74", "Se 0.00 0.00 -2.74", "Se 0.00 -2.74 0.00", "Se 2.74 0.00 0.00", "Se -2.74 0.00 0.00", "Se 0.00 2.74 0.00", "Zn -1.61 -1.61 1.61", "Zn 1.61 1.61 1.61", "Zn 1.61 -1.61 -1.61", "Zn -1.61 1.61 -1.61"]}, "Bader_charges_and_volumes_in_r²SCAN": "Mo +1.13 e and 15.7 Å³; the perfect host's Se -0.84 e and 30.9 Å³; the perfect host's Zn +0.84 e and 14.6 Å³", "elastic_dipole_eV": {"r²SCAN": [10.9, 10.9, 10.9, 0.0, 0.0, 0.0], "HSE06": [10.2, 10.2, 10.2, 0.0, 0.0, 0.0], "PBEsol": [9.7, 9.7, 9.7, 0.0, 0.0, 0.0]}, "relaxation_volume_Å3": {"r²SCAN": 26.8, "HSE06": 26.2, "PBEsol": 23.9}, "relaxation_volume_with_the_Fermi_level_at_the_conduction_band_Å3": {"r²SCAN": 58.4, "HSE06": 60.9, "PBEsol": 53.2}}, "saddle": {"charge": 3, "net_spin_μB": 3, "structure_in_r²SCAN": {"point_group_within_0.04_Å": "m", "in_words": "One Mo lies between the sites, with 3 Se at 2.46 to 2.50 Å. One Zn lies between the sites, with 4 Se at 2.40 to 2.51 Å. A site of Zn, which in the perfect crystal has 4 neighbours at a mean 2.45 Å, is empty, with 1 Se at 2.40 Å and 3 Se at 2.58 to 2.65 Å from its middle. The host's other largest moves are Zn by 0.35 Å. The largest moments, in μB, are 2.63 on Mo.", "nearest_atoms_Å": ["Zn -2.01 -0.21 0.21", "Mo 1.32 0.43 -0.43", "Se -0.67 -1.62 1.62", "Se 2.17 -1.72 -1.27", "Se -0.84 1.32 -1.32", "Se 2.17 1.27 1.72", "Se -3.54 -1.65 -1.17", "Se -3.54 1.17 1.65", "Zn 0.86 2.83 -2.83"]}, "Bader_charges_and_volumes_in_r²SCAN": "Mo +1.10 e and 20.5 Å³; Zn +0.83 e and 13.2 Å³", "elastic_dipole_eV": {"r²SCAN": [15.6, 15.9, 15.9, -0.5, -0.3, 0.3], "HSE06": [15.1, 15.5, 15.5, -0.5, -0.4, 0.4], "PBEsol": [13.8, 14.3, 14.3, -0.5, -0.2, 0.2]}, "relaxation_volume_Å3": {"r²SCAN": 38.8, "HSE06": 39.6, "PBEsol": 34.9}, "relaxation_volume_with_the_Fermi_level_at_the_conduction_band_Å3": {"r²SCAN": 70.3, "HSE06": 74.3, "PBEsol": 64.2}}, "hop": {"largest_moves_between_its_ends": "Zn by (-2.7, 0.2, -0.1) Å and Mo by (-1.4, -1.6, 1.5) Å", "barrier_eV": {"r²SCAN": 1.44, "HSE06": 1.47, "PBEsol": 1.62}, "migration_dipole_eV": {"r²SCAN": [4.7, 5.0, 5.0, -0.5, -0.3, 0.3], "HSE06": [5.0, 5.4, 5.4, -0.5, -0.4, 0.4], "PBEsol": [4.2, 4.6, 4.6, -0.5, -0.2, 0.2]}, "migration_volume_Å3": {"r²SCAN": 12.0, "HSE06": 13.5, "PBEsol": 11.0}, "slopes_of_the_barrier": {"meV_per_%_of_biaxial_strain": {"(0 0 1), (0 1 0)": {"r²SCAN": -38, "HSE06": -42, "PBEsol": -33}, "(1 0 0)": {"r²SCAN": -45, "HSE06": -50, "PBEsol": -43}}, "meV_per_%_of_strain_under_uniaxial_stress": {"[1 1 0], [1 0 -1]": {"r²SCAN": -22, "HSE06": -25, "PBEsol": -18}, "[1 -1 0], [1 0 1]": {"r²SCAN": -16, "HSE06": -17, "PBEsol": -15}, "[0 1 1]": {"r²SCAN": -18, "HSE06": -20, "PBEsol": -17}, "[0 1 -1]": {"r²SCAN": -28, "HSE06": -31, "PBEsol": -27}}}, "classical_rates_with_an_assumed_prefactor_of_1e13_per_s": {"at_400_°C": {"log10_of_hops_per_s": {"r²SCAN": 2.2, "HSE06": 2.0, "PBEsol": 0.8}, "factor_at_1_GPa_of_pressure": {"r²SCAN": 0.28, "HSE06": 0.23, "PBEsol": 0.31}, "range_of_the_methods_in_decades": 1.4}}}, "agreement_of_the_methods": "Each of the defect's volumes and slopes has 3 methods. Of the 11 that aren't close to zero, they agree on every sign, and their range is a median 14% of the largest size.", "series_in_r²SCAN": {"hydrostatic_pressure": {"volume_change_%": [-1.5, 0.0, 1.5], "pressure_GPa": [1.01, 0.0, -0.94], "lowest_form": {"mean_distance_from_Mo_to_its_6_nearest_Se_Å": [2.73, 2.74, 2.75]}, "saddle": {"mean_distance_from_Mo_to_its_3_nearest_Se_Å": [2.466, 2.47, 2.474]}, "barrier_eV": [1.51, 1.438, 1.364]}, "biaxial_strain_on_(0 0 1)_unless_another_is_named": {"strain_%": [-2.0, -1.0, 0.0, 1.0, 2.0], "stress_GPa": [-1.73, -0.84, 0.0, 0.78, 1.52], "volume_change_per_unit_strain": 0.83, "lowest_form": {"mean_distance_from_Mo_to_its_6_nearest_Se_Å": [2.73, 2.735, 2.74, 2.746, 2.751]}, "saddle": {"plane": ["(0 0 1)", "(0 0 1)", null, "(1 0 0)", "(1 0 0)"], "mean_distance_from_Mo_to_its_3_nearest_Se_Å": [2.466, 2.468, 2.47, 2.472, 2.474]}, "barrier_eV": [1.492, 1.471, 1.438, 1.388, 1.328]}, "uniaxial_stress_along_[1 1 0]_unless_another_is_named": {"strain_%": [-1.0, 0.0, 1.0], "stress_GPa": [-0.83, 0.0, 0.8], "volume_change_per_unit_strain": 0.42, "lowest_form": {"mean_distance_from_Mo_to_its_6_nearest_Se_Å": [2.738, 2.74, 2.743]}, "saddle": {"direction": ["[1 -1 0]", null, "[0 1 -1]"], "mean_distance_from_Mo_to_its_3_nearest_Se_Å": [2.467, 2.47, 2.469]}, "barrier_eV": [1.452, 1.438, 1.408]}}, "run_times": ["r²SCAN relaxation and search for lower states of the perfect supercell, in the DFT code (256 atoms): 343 s on 32 vCPUs (Intel Xeon).", "r²SCAN relaxation and search for lower states, in the DFT code (257 atoms): 810 s on 32 vCPUs (Intel Xeon 6975P-C).", "r²SCAN relaxations and searches for lower states under strain of the perfect supercell, in the DFT code, 6 runs (256 atoms): 743 to 1,732 s each on 32 vCPUs (AMD EPYC 9755, Intel Xeon 6975P-C).", "r²SCAN relaxations and searches for lower states under strain, in the DFT code (257 atoms): 4,982 s on 32 vCPUs (Intel Xeon 6975P-C).", "r²SCAN saddle search and search for lower states, in the DFT code (257 atoms): 4,190 s on 32 vCPUs (Intel Xeon 6975P-C).", "r²SCAN saddle searches and searches for lower states under strain, in the DFT code (257 atoms): 9,024 s on 32 vCPUs (AMD EPYC 9755).", "HSE06 relaxation and search for lower states of the perfect supercell, in the DFT code (256 atoms): 89 s on one H100.", "HSE06 relaxation and search for lower states, in the DFT code (257 atoms): 104 s on one H100.", "HSE06 saddle search and search for lower states, in the DFT code (257 atoms): 169 s on one H100.", "PBEsol relaxation and search for lower states of the perfect supercell, in the DFT code (256 atoms): 365 s on 32 vCPUs (AMD EPYC 9755).", "PBEsol relaxation and search for lower states, in the DFT code (257 atoms): 552 s on 32 vCPUs (Intel Xeon 6975P-C).", "PBEsol saddle search and search for lower states, in the DFT code (257 atoms): 591 s on 32 vCPUs (AMD EPYC 9755)."]}